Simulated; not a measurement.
{"formula": "Y2ScNiCu2Al3", "space_group": "Amm2", "property": "orbital make-up of the electronic states", "method": {"name": "r²SCAN, with Löwdin's projections of the states", "program": "our DFT code", "known_error": "In our tests on 61 crystals, our DFT code and VASP agreed within 0.05 eV on a centre and 1 point on a share nine times in ten, but another choice of orbitals often changes a share by 10 to 60% of itself, and typically moves a centre by 0.1 eV, or by 0.3 for an early metal's d and 0.7 for a metal's p."}, "notes": ["Our DFT code projects the states on free atoms' orbitals, made orthogonal by Löwdin's method, and our own script averages over energy, so counts and shares are approximate.", "A shell's centre is the mean energy of the middle 80% of its filled states, over all its element's atoms, and its marks are the means around their 10% and 90% points. Its count includes its share of the bonds, so a formally empty shell has one too.", "Energies are from the Fermi level, and states are counted down to −12 eV, or −17 for Y 4d, Sc 3d and Al 3p. A shell may have gaps between its marks, so its centre is a mean and needn't be a level. Weight in a distant band can pull a mark far out, and the centre too.", "Densities of states are of both spins, and are converged to about 5%, except beside narrow peaks and in dips. Those at the Fermi level are averaged over about 0.1 eV, so beside a steep edge they take in its tail.", "The rest of the states lies in shells that aren't named, such as most elements' outer s, or in no orbital, as between the atoms. Most metals' empty p shells aren't projected on, so their neighbours' counts and shares take in part of that weight.", "The d shells of Y and Sc are wide enough to take in part of the neighbours' states, so their weight in the filled states and at the Fermi level can be too high."], "values": {"filled_shells": {"Y 4d": {"electrons_per_atom": 2.3, "centre_eV": -2.1, "lower_mark_eV": -4.9, "upper_mark_eV": -0.2}, "Sc 3d": {"electrons_per_atom": 1.8, "centre_eV": -1.78, "lower_mark_eV": -4.5, "upper_mark_eV": -0.2}, "Ni 3d": {"electrons_per_atom": 8.9, "centre_eV": -1.98, "lower_mark_eV": -2.9, "upper_mark_eV": -0.9}, "Cu 3d": {"electrons_per_atom": 9.7, "centre_eV": -3.45, "lower_mark_eV": -3.8, "upper_mark_eV": -2.9}, "Al 3p": {"electrons_per_atom": 2.5, "centre_eV": -2.57, "lower_mark_eV": -5.8, "upper_mark_eV": -0.4}}, "states_at_the_fermi_level_per_eV_per_atom": 0.76, "mean_states_per_eV_per_atom_in_ranges_from_the_fermi_level": {"−1.5 to 0 eV": 0.65, "−0.3 to 0 eV": 0.78, "0 to 0.3 eV": 0.61, "0 to 1.5 eV": 0.49}, "shares_at_the_fermi_level_percent": {"Y 4d": 30, "Al 3p": 29, "Sc 3d": 17, "Ni 3d": 6, "Cu 3d": 3, "the rest": 14}, "states_at_the_fermi_level_per_eV_per_atom_of_its_element": {"Y 4d": 1.03, "Sc 3d": 1.16, "Ni 3d": 0.43, "Cu 3d": 0.11, "Al 3p": 0.67}}, "structure": {"cell": {"a": 3.808, "b": 12.179, "c": 6.968}, "sites": [["Y", "4d", 0, 0.2066, 0], ["Sc", "2a", 0, 0, 0.3848], ["Ni", "2a", 0, 0, 0.7842], ["Cu", "4e", 0.5, 0.158, 0.2961], ["Al", "2b", 0.5, 0, 0.031], ["Al", "4e", 0.5, 0.1139, 0.6703]], "relaxed_in": "r²SCAN", "starting_structure": "a calculated one from the Open Quantum Materials Database"}, "ground_state": {"method": "r²SCAN", "program": "our DFT code", "energy_above_hull_meV_per_atom": 16, "magnetic_order": "none"}, "notes_on_the_results": {"notes": ["Within 1.5 eV of the Fermi level the density of states, per eV and atom and averaged over about 0.1 eV, is highest (0.81) at −0.30 eV. Within 1.5 eV of the Fermi level it is lowest (0.39) at +0.50 eV."]}, "run_times": {"this_property": ["Our DFT code, r²SCAN single point with density of states (9 atoms, 324 k-points, 2,057-point k-mesh for the density of states): 38 s on 16 vCPUs (AMD EPYC)."]}}